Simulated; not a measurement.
{"formula": "GdFe4Al8", "space_group": "I4/mmm", "property": "relaxed structure and formation energy", "method": {"name": "r²SCAN", "program": "dft", "known_error": "On magnetic metals in our tests, it missed measured formation enthalpies by 0.08 eV per atom and volumes by 2% on average. Its competing phases and elements may have used one too. Put on one zero, their energies agreed within 0.13 meV per atom in nine of ten, but about one magnetic run in fifty ended in another state."}, "notes": ["A learned potential took the relaxation's first steps, and DFT finished it. No distortion of lower symmetry was looked for, except any that an order of spins or orbitals brings, so the crystal may be unstable against one.", "The hull is built from a list of measured and predicted phases of these elements, in the same method. Most of those were relaxed by a learned potential and then loosely by DFT, which in a few left the potential's cell as it was.", "In our tests the cohesive energies of 22 transition metals missed by 0.4 eV per atom on average, and a compound carries its elements' errors in proportion.", "The states at the Fermi level are averaged over about 0.1 eV.", "A label such as Al1 counts that element's sites, in the structure's order.", "Our list of phases has no other structure of this formula, so none was compared.", "r²SCAN puts the magnetic metals Cr, Fe and Co too low in energy beside many of their compounds, so one that has been made can seem unstable, most of all where that element is among its competing phases. In our tests, the formation energies of CoSb, Co₂P, Zr₂Co, HfCo₂, FeGe, FeSi and Cr₃Si lay about 0.1 to 0.2 eV per atom above measured ones, but those of Pt's alloys with Cr or Fe (CrPt₃, FePt, FePt₃ and Fe₃Pt) lay about as far below.", "r²SCAN can give a metal moments that are too large, or that the real one lacks, and can choose the wrong order."], "structure": {"cell": {"a": 8.738, "c": 5.001}, "sites": [["Gd", "2a", 0, 0, 0], ["Fe", "8f", 0.25, 0.25, 0.25], ["Al", "8i", 0.3419, 0, 0], ["Al", "8j", 0.2779, 0.5, 0]], "relaxed_in": "r²SCAN", "before_relaxation": {"source": "a calculated one from the Materials Project", "space_group": "I4/mmm", "cell": {"a": 8.885, "c": 5.104}, "sites": [["Gd", "2a", 0, 0, 0], ["Fe", "8f", 0.25, 0.25, 0.25], ["Al", "8i", 0.3398, 0, 0], ["Al", "8j", 0.2795, 0.5, 0]]}}, "values": {"formation_energy_eV_per_atom": -0.371, "energy_above_hull_meV_per_atom": 0, "cohesive_energy_eV_per_atom": 4.33, "band_gap_eV": 0.0, "states_at_fermi_level_per_eV_per_atom": 0.46, "unenhanced_sommerfeld_coefficient_mJ_per_K2_per_mol_of_atoms": 1.08, "density_g_per_cm3": 5.19, "volume_Å3_per_atom": 14.69, "magnetic_order": "ferrimagnetic", "kind_of_order_is_decided_in_this_method": true, "net_moment_μB_per_formula_unit": 0.02, "dimensions_of_bonding": 3, "is_polar": false, "nearest_neighbours_Å": {"Fe–Fe": 2.5, "Fe–Al": 2.53, "Gd–Al": 2.99}, "neighbours": {"Gd": "12 Al (4 at 2.99 and 8 at 3.17 Å) and 8 Fe at 3.33 Å", "Fe": "2 Fe at 2.50 Å, 8 Al (4 at 2.53 and 4 at 2.64 Å) and 2 Gd at 3.33 Å [icosahedron]", "Al1": "4 Fe at 2.64 Å, 9 Al (5 at 2.71 to 2.79 and 4 at 3.17 Å) and 1 Gd at 2.99 Å", "Al2": "4 Fe at 2.53 Å, 6 Al (2 at 2.71, 2 at 2.74 and 2 at 2.79 Å) and 2 Gd at 3.17 Å [distorted icosahedron]"}, "lowest_mixture_of_other_formulas": [{"formula": "GdFe3Al9", "space_group": "C2/m", "share_of_atoms": 0.5, "formation_energy_eV_per_atom": -0.339, "structure_is_by_analogy": true}, {"formula": "GdFe5Al7", "space_group": "Imm2", "share_of_atoms": 0.5, "formation_energy_eV_per_atom": -0.348, "structure_is_by_analogy": true}], "energy_above_that_mixture_meV_per_atom": -28}, "measured": ["The measured Néel temperature of its Fe atoms is about 155 K, with a slight iron deficiency, which lowers it, by resistivity and magnetisation, on a single crystal (Angst et al., arXiv:cond-mat/0506007, 2005)."], "notes_on_the_results": {"notes": ["The formation energy is relative to ferromagnetic hcp Gd, ferromagnetic bcc Fe and fcc Al.", "The relaxed crystal is itself among the listed phases, one from the Materials Project, and the Materials Project or the COD lists a sample in its space group."]}, "run_times": {"relaxation_and_ground_state": ["r²SCAN single point, 5 runs (13 atoms, spin-polarised): from 8 s (45 k-points) to 19 s (256 k-points, light settings) on 4 vCPUs (AMD EPYC), summing to 80 s.", "r²SCAN single point, 12 runs (spin-polarised): from 6 s (13 atoms, 256 k-points, light settings) to 35 s (26 atoms, 128 k-points, light settings) on 16 vCPUs (AMD EPYC), summing to 3.1 min.", "r²SCAN relaxation, 2 runs (13 atoms, 180 k-points, spin-polarised, 5 steps): 12 to 14 s each on 16 vCPUs (AMD EPYC).", "r²SCAN single point, 3 runs (13 atoms, 256 k-points, spin-polarised, light settings): 2.4 to 3.4 min each on 16 vCPUs (AMD EPYC), summing to 8.2 min.", "r²SCAN single point with band energies (13 atoms, 500 k-points, bands at 140 k-points, spin-polarised): 21 s on 16 vCPUs (AMD EPYC).", "Together these used 3.3 vCPU-hours."]}}